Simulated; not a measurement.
{"material": "amorphous Nb₅₇Ti₄₃ oxide", "nominal_atomic_percent": {"Nb": 17.35, "O": 69.56, "Ti": 13.09}, "how_its_cells_were_made": "The learned potential PET-MAD-S 1.6 cooled 6 melts of about 101 atoms (starting temperature 3100 to 3700 K) at 68 to 81 K/ps, with its pressure corrected to DFT's, to 45% of their starting temperature, and then to 300 K in a few ps. VASP, in r²SCAN+rVV10 without spin, then relaxed each glass's atoms and volume at 0 K. Springs kept the hot anions from pairing. So fast a quench leaves more disorder than a real glass has, and the composition may really crystallise or unmix.", "cell": "Number 4 of 6. One cell's values scatter about the glass's.", "atoms_in_the_cell": {"Nb": 18, "O": 71, "Ti": 13}, "structure": {"method": "A learned potential's quench, last relaxed in r²SCAN+rVV10 by our DFT code.", "cubic_cell_side_angstrom": 10.914, "positions_angstrom": {"Nb": [[0.82, 9.91, 9.1], [8.6, 0.73, 2.42], [7.22, 5.39, 10.39], [2.78, 3.8, 7.37], [8.8, 5.27, 7.06], [5.7, 7.06, 5.95], [7.17, 2.65, 8.62], [4.76, 3.51, 4.88], [2.05, 8.33, 1.33], [0.9, 5.41, 1.9], [5.33, 8.07, 10.62], [10.61, 2.23, 7.8], [8.38, 7.99, 1.98], [5.87, 0.54, 4.04], [0.86, 6.96, 7.54], [5.05, 4.65, 1.61], [2.57, 1.88, 10.71], [8.64, 4.8, 3.13]], "O": [[0.12, 5.02, 3.8], [1.52, 2.27, 7.1], [10.4, 10.54, 10.16], [5.86, 10.6, 5.77], [7.0, 7.41, 9.89], [8.89, 1.48, 8.64], [4.33, 1.42, 4.74], [6.87, 4.69, 3.01], [0.45, 0.06, 7.56], [2.8, 3.88, 5.25], [8.81, 4.45, 5.04], [1.93, 8.6, 7.73], [10.31, 4.01, 7.68], [5.62, 9.9, 10.66], [9.28, 1.74, 0.77], [4.3, 2.8, 6.85], [6.54, 1.33, 2.26], [6.47, 2.64, 4.98], [2.57, 3.12, 9.28], [10.12, 6.48, 6.63], [6.16, 1.45, 7.69], [2.39, 6.34, 0.65], [5.2, 10.1, 3.02], [1.18, 6.13, 9.1], [8.68, 9.57, 2.82], [4.47, 3.47, 3.05], [0.86, 9.82, 4.88], [0.96, 4.38, 0.2], [6.52, 8.11, 1.64], [5.35, 6.06, 0.11], [7.89, 0.65, 4.3], [1.39, 7.16, 5.37], [3.47, 5.16, 8.52], [2.4, 5.35, 3.06], [1.55, 8.73, 10.56], [4.83, 6.29, 2.64], [10.41, 0.53, 2.83], [8.64, 6.08, 8.84], [8.81, 2.69, 3.28], [7.84, 10.65, 0.85], [2.11, 0.33, 9.81], [6.31, 4.26, 8.94], [5.04, 5.27, 5.55], [1.62, 1.44, 4.34], [6.41, 3.91, 0.63], [1.83, 10.07, 2.0], [8.13, 9.7, 9.16], [4.28, 10.55, 8.11], [3.99, 8.35, 1.15], [0.17, 2.33, 9.71], [4.25, 1.32, 0.37], [6.08, 7.95, 4.41], [10.49, 8.29, 8.55], [5.75, 8.17, 7.48], [1.52, 1.95, 1.37], [10.01, 4.41, 1.66], [3.81, 7.83, 6.06], [9.86, 1.79, 6.02], [1.53, 5.19, 6.74], [7.95, 3.4, 7.03], [3.07, 8.28, 3.46], [3.97, 7.95, 9.36], [8.85, 6.74, 3.3], [3.59, 3.99, 0.52], [2.98, 10.44, 5.99], [8.61, 3.83, 10.07], [6.91, 1.45, 10.22], [7.35, 6.28, 6.42], [9.3, 8.14, 0.29], [0.52, 7.27, 2.01], [8.09, 5.91, 0.99]], "Ti": [[1.24, 0.74, 2.74], [8.41, 2.48, 5.12], [1.37, 0.36, 5.8], [5.97, 0.6, 0.59], [4.01, 8.81, 7.73], [4.74, 0.73, 6.72], [8.82, 8.06, 9.47], [4.96, 8.05, 2.88], [10.07, 3.25, 0.07], [2.36, 8.69, 5.05], [2.55, 5.09, 10.2], [8.62, 0.26, 10.11], [1.59, 5.33, 4.75]]}}, "density": {"method": "The volume that VASP's r²SCAN+rVV10 gave after the learned potential's quench.", "known_error": "It was 4% from the measured density (root mean square) in 45 oxide glasses and dense films.", "g_per_cm3": 4.38}, "thermal_conductivity": {"method": "Calculated by the harmonic theory of Allen and Feldman, in r²SCAN+rVV10 without spin, by our plane-wave PAW DFT code. That relaxed the cell's atoms again at its volume, to 0.003 eV/Å, and found its force constants by perturbation theory, at 500 eV and Γ. They were interpolated to 4×4×4 wavevectors, with the long-ranged forces of the Born charges. A mode's diffusivity sums its couplings to the others by the heat flux, and we gave that sum's delta function a Gaussian's standard deviation of 1.1 meV, which is four spacings of the lower half of the modes. The modes have Bose–Einstein statistics, and the structure is frozen at every temperature. Anharmonicity, the long free paths of sound waves, any electrons' heat and a film's interfaces are left out.", "known_error": "It usually reads low, and it failed its check on films. For about 55 bulk oxide glasses at room temperature, it gave a median 0.8 of the measured value, and 0.65 to 1.1 for eight in ten. About a quarter of those were measured as diffusivities, which we multiplied by our own heat capacities. For 19 oxide and nitride films the median was 0.8 too, but that range was 0.5 to 1.6, and it predicted the changes between one laboratory's films no better than assuming none. In–Zn and In–Ga–Zn oxides read 0.45 to 0.75, and no oxide of Hf or Zr could be checked. Other temperatures are nearly unchecked, and the cold values can be much lower still, as Si₃N₄'s was at 100 K.", "cautions": ["Some of these results are doubtful; see the notes after them."], "at_300_k_w_per_m_k": 0.941, "along_x_y_and_z_at_300_k_w_per_m_k": [0.885, 0.958, 0.98], "by_temperature_w_per_m_k": {"100 K": 0.469, "150 K": 0.652, "200 K": 0.782, "250 K": 0.874, "300 K": 0.941, "400 K": 1.03, "500 K": 1.07, "600 K": 1.1}, "notes_on_the_results": {"cautions": ["In this cell, some interpolated modes away from Γ are imaginary, and are left out.", "In this cell, halving or doubling the Gaussian changes the value at 100 K by 10%."]}}, "dielectric_response": {"method": "Perturbation theory in r²SCAN+rVV10 by our DFT code, on a shifted 2×2×2 mesh, with the ions' part from the harmonic modes at Γ. One soft mode can dominate that part in a cell.", "known_error": "These weren't themselves checked against measurements. In 356 oxide cells both constants were a median 2% above those of a method in VASP, whose static constant erred by about 25% against measured oxides. That one was 1.6 to 1.8 times too high for five of nine films with much La or Zr, and only 0.4 to 0.6 of the four highest measured constants, those of Nb₂O₅, SrTa₂O₆, LaLuO₃ and a bismuth borate.", "electronic_dielectric_constant": 5.15, "static_dielectric_constant": 31.1, "mean_born_charges_e": {"Nb": 6.58, "O": -2.63, "Ti": 5.24}}, "run_times": ["r²SCAN+rVV10 relaxation, perturbation theory with a field and Allen–Feldman sums in our DFT code (102 atoms): 626 s on 16 vCPUs (AMD EPYC)."]}